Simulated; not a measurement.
{"formula": "NdTe2Se", "space_group": "Cmcm", "property": "plasma frequency and Fermi velocity", "method": {"name": "r²SCAN+rVV10", "program": "Our DFT code and BoltzTraP2 26.3.1", "known_error": "In our tests on 28 metals, its plasma frequencies missed the measured ones by 13% in the median and were mostly too high, most of all in the magnets Fe and FeSn, at 1.7 and 2.6 times the measured."}, "notes": ["BoltzTraP2 interpolated the bands from 2875 irreducible k-points. The sums over the Fermi surface are at 300 K, without spin–orbit coupling. The plasma frequency is Drude's, unscreened. All electrons are taken to have one mean free path λ, which isn't calculated. Correlations that make electrons heavier are left out.", "The remaining notes are on the crystal's structure and ground state.", "Nd is calculated as trivalent, with its 4f electrons held in the core, so their moment and levels are left out. Its PAW file is pslibrary's, regenerated with an added f projector that was set by agreement with VASP.", "The ground state's values with spin–orbit coupling are our DFT code's without it, plus the changes that VASP finds in r²SCAN, since our DFT code can't add it with our PAW files that hold 4f electrons in the core."], "caution": "The crystal's structure or ground state is in some doubt; see the notes after the results.", "values": {"plasma_frequency_eV": 6.46, "rms_fermi_velocity_1e5_m_per_s": 16.9, "resistivity_times_mean_free_path_1e-16_ohm_m2": 20.0, "lowest_plasma_frequency_eV": 0.37, "highest_plasma_frequency_eV": 8.04, "resistivity_times_mean_free_path_along_best_axis_1e-16_ohm_m2": 12.9, "resistivity_times_mean_free_path_along_worst_axis_1e-16_ohm_m2": null}, "structure": {"cell": {"a": 4.235, "b": 25.397, "c": 4.321}, "sites": [["Nd", "4c", 0, 0.1777, 0.25], ["Te", "4c", 0, 0.5738, 0.25], ["Te", "4c", 0, 0.9261, 0.25], ["Se", "4c", 0, 0.2953, 0.25]], "relaxed_in": "r²SCAN+rVV10", "starting_structure": "a calculated one from the Materials Project"}, "ground_state": {"method": "r²SCAN+rVV10", "program": "our DFT code", "energy_above_hull_meV_per_atom": 5, "magnetic_order_without_4f_moments": "none"}, "notes_on_the_results": {"notes": ["The plasma frequency is 8.04 eV along c, 7.76 along a and 0.37 along b, with a root mean square of 6.46. On their own k-mesh, these sums have 0.16 states per eV and atom at the Fermi level.", "The resistivity times λ is 12.9 × 10⁻¹⁶ Ω m² along c, 13.8 along a and 5300 along b, with a harmonic mean of 20.0. A product of over 999 isn't given as a value, since it is only rough, and the k-mesh's noise can make it far too low.", "The remaining notes are on the crystal's structure and ground state.", "The crystal lies 5 meV per atom above another structure of this formula, one from the Materials Project in space group Cmcm too, with much the same sites.", "The lower structure of this formula is probably the crystal itself, calculated on other k-points, so the energy above the hull may be only their error."]}, "run_times": {"this_property": ["Our DFT code, r²SCAN+rVV10 single point with band energies, 10 runs (8 atoms, 243 k-points): from 10 s (bands at 85 k-points) to 39 s (bands at 1,437 k-points) on 16 vCPUs (AMD EPYC), summing to 3.6 min.", "BoltzTraP2, band interpolation and Boltzmann transport, 5 runs (8 atoms, 4 bands): from 8 s (85 irreducible k-points) to 47 s (2,875 irreducible k-points) on 4 vCPUs (AMD EPYC), summing to 84 s.", "Together these used 63 vCPU-minutes."]}}